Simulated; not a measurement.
{"material": "amorphous SiO₂/largely crystalline HfO₂ with an oxide layer of 75% Ti and 25% Y", "family": "dipole layers between amorphous silica and largely crystalline hafnia", "design": {"dopant": "Ti", "codopant": "Y", "share": 25}, "added_cations_1e14_per_cm2": {"Ti": 5.44, "Y": 1.81}, "method": "Learned potentials made this structure. NEP89 quenched the two films, and PET-MAD relaxed them, and then, with every mass set to 25 u, melted the middle of the stack at 5000 K, held it at 3200 K for 4.5 ps, cooled it to 1400 K in 9 ps and then to 100 K, and relaxed it. r²SCAN at 500 eV (PAW, Γ point, dipole correction) then relaxed it for up to 12 steps, towards 0.12 eV/Å. Atoms tagged 0 stayed where the potentials put them, and those tagged 2 moved as one body. The undoped stacks' and crystalline oxides' values were calculated beforehand in the DFT code, with the same PAW files. A threshold shift is the vacuum step of a blank, which is the same stack with a layer of HfO₂, less this stack's.", "check_against_measurements": "This method missed its check: for six elements, differences between mean shifts were 0.32 V off, where 0.25 was allowed and predicting no change gives 0.44. That supports a large change's direction, and not its size. The other quantities are unchecked. Measured with Ti alone, in other stacks: about +0.25 V for 1 nm of its oxide (Maeng et al., Applied Physics Letters 96, 082905, 2010). Measured with Y alone, in other stacks: −0.14 V for 0.1 nm of its oxide, and −0.22 V for 0.7 nm (Zheng et al., IEEE Transactions on Electron Devices, 2022).", "limits": "There is no silicon channel, gate metal or fixed charge, and the layer was put at the interface by hand. The potentials have no explicit long-range electrostatics. PET-MAD's energies favour large dipoles more than r²SCAN's do, so it probably exaggerates differences between layers. The slab's free faces can set its gap. The melt's height is fixed by an assumed volume for each oxide, which the added thickness mostly repeats.", "note": "This is one small glass. Its step scatters from glass to glass by 0.6 to 1.2 V, depending on the layer, so only the mean of many is a prediction. A state's shares are as the DFT code divides it among the atoms, and another division would give other shares.", "zero_of_the_shifts": "The blank only adds HfO₂ to HfO₂, which should shift nothing, yet its vacuum step lies 0.26 ± 0.05 V from that of the stack with no layer, for an unknown cause. So the zero of these shifts is unsure by about that much, and those from the blank were mostly more negative than the measured ones. This layer's mean shift is negative from the blank and positive from the stack with no layer, so the calculation doesn't show which way it moves a threshold.", "threshold_shift_of_all_cells_V": {"mean": -0.105, "standard_error": 0.063, "cells": 127, "mean_from_the_stack_with_no_layer": 0.158}, "r2SCAN": {"vacuum_step_hafnia_less_silica_eV": 0.668, "slab_gap_eV": 2.523, "highest_filled_state_shares": {"Si": 0.0, "O": 0.94, "Hf": 0.06, "Ti": 0.0, "Y": 0.0}, "lowest_empty_state_shares": {"Si": 0.01, "O": 0.19, "Hf": 0.01, "Ti": 0.79, "Y": 0.0}, "threshold_shift_V": -1.064, "largest_force_left_eV_per_angstrom": 0.119, "dopants": {"Ti": {"effective_coordination_number": 4.46, "oxygen_bond_angstrom": 1.871, "share_of_its_oxygens_on_Si": 0.42, "share_of_its_oxygens_on_Hf": 0.5}, "Y": {"effective_coordination_number": 5.23, "oxygen_bond_angstrom": 2.27, "share_of_its_oxygens_on_Si": 0.82, "share_of_its_oxygens_on_Hf": 0.45}}, "Si_O_Si_bridges": 38, "oxygens_on_one_Si": 20, "O_O_bonds": 0}, "structure_from_the_learned_potentials": {"cell_angstrom": [10.5, 10.5, 30.0], "elements": "Si O O Si Si Si Si O O Si Si O Si O O O O O O Si O O Si O O O O Si O Si O Si O O O O O O Si O O O Si O Si O Si Si O Si O Si Si O O Si O O O O O O O Si O Si O O O O O O O O O O Hf O O O O O O Hf Hf O Hf Hf Hf Hf O Hf O O Hf Hf Hf O O O O O O Hf Hf O O O O O O O Hf O O Hf O O O O O Hf O Hf O O O O O O O Hf O Hf O Hf Hf O O O Hf O Hf Hf O O O O Ti O O O Y Ti O Ti O Ti O O O O O Ti Ti O Y", "tags": "11100111110010101000110110011010100010101011100001110010100110110111010111121121121111111211121121112122112111212211122121112212122112112111221111111111111111111111111", "positions_angstrom": [[9.017, 3.276, 12.073], [4.35, 4.768, 10.561], [3.696, 7.202, 10.372], [3.596, 3.694, 6.622], [5.059, 10.08, 8.442], [0.54, 7.318, 14.313], [3.408, 5.878, 11.22], [2.486, 1.297, 12.648], [7.526, 8.952, 15.903], [8.373, 0.949, 13.914], [6.963, 6.134, 8.209], [6.933, 4.547, 8.5], [0.093, 9.326, 10.79], [4.485, 0.013, 5.232], [9.813, 9.486, 17.21], [4.47, 0.942, 7.746], [8.069, 3.543, 10.793], [0.477, 1.61, 7.889], [4.698, 9.013, 7.294], [1.615, 8.083, 7.081], [3.399, 6.112, 12.839], [10.228, 5.727, 9.398], [4.222, 6.594, 6.575], [8.963, 1.723, 12.58], [8.788, 4.217, 13.362], [10.227, 4.294, 7.231], [6.672, 10.283, 8.608], [3.095, 8.695, 10.545], [0.005, 3.784, 11.467], [5.058, 1.201, 6.228], [4.725, 8.038, 18.724], [3.952, 9.093, 5.83], [10.183, 0.024, 9.758], [4.401, 7.62, 5.294], [2.312, 8.982, 5.872], [0.42, 6.954, 7.008], [4.954, 0.622, 11.886], [8.428, 6.353, 7.507], [4.354, 3.394, 9.689], [5.656, 6.439, 7.317], [1.346, 6.109, 15.048], [4.059, 3.789, 8.17], [3.838, 1.762, 11.877], [3.383, 2.312, 10.414], [7.248, 3.258, 9.434], [4.502, 2.638, 5.778], [7.608, 0.792, 7.71], [0.862, 3.185, 7.706], [8.03, 2.126, 8.581], [7.718, 7.802, 10.759], [10.441, 6.485, 13.078], [0.651, 4.686, 10.228], [9.959, 5.845, 7.747], [2.048, 3.235, 6.606], [9.288, 8.34, 10.739], [10.395, 0.1, 8.143], [7.042, 7.244, 9.384], [1.39, 3.783, 9.133], [3.802, 5.15, 5.974], [4.08, 9.675, 9.689], [0.347, 3.005, 14.517], [8.996, 0.065, 7.28], [3.85, 9.678, 14.289], [6.462, 5.043, 16.141], [0.916, 9.347, 7.882], [9.09, 9.229, 15.757], [5.801, 2.691, 9.841], [3.226, 9.01, 12.142], [6.688, 1.162, 6.394], [1.833, 5.366, 11.116], [2.917, 7.122, 7.49], [6.765, 9.046, 11.25], [1.42, 1.078, 20.488], [9.304, 5.16, 19.997], [1.082, 8.436, 20.166], [6.727, 0.324, 24.768], [9.25, 0.838, 18.332], [3.536, 4.907, 17.492], [8.657, 6.1, 23.128], [2.746, 10.418, 18.124], [7.622, 6.585, 11.778], [9.921, 4.06, 22.387], [0.56, 6.247, 18.317], [2.922, 8.821, 19.505], [3.135, 9.448, 16.27], [8.022, 7.709, 18.347], [9.879, 8.007, 18.932], [7.738, 4.244, 19.202], [0.168, 2.444, 21.419], [5.254, 5.9, 23.638], [9.252, 7.605, 20.913], [5.644, 2.251, 21.791], [3.895, 5.253, 20.147], [3.567, 9.492, 23.596], [5.31, 6.896, 20.361], [10.291, 5.96, 21.8], [7.593, 7.678, 22.422], [6.404, 3.013, 19.996], [8.005, 5.147, 15.607], [4.515, 1.957, 18.067], [6.639, 4.902, 24.612], [0.55, 9.861, 12.266], [0.359, 7.601, 22.892], [5.487, 9.943, 23.578], [4.72, 3.986, 18.813], [6.28, 3.87, 17.268], [7.401, 2.767, 22.679], [6.272, 6.033, 21.946], [7.37, 0.904, 17.809], [3.597, 7.756, 21.218], [1.979, 2.563, 22.513], [1.222, 3.922, 20.328], [2.731, 0.635, 22.341], [6.052, 7.971, 23.748], [1.828, 2.494, 18.156], [2.159, 6.141, 16.915], [3.869, 2.624, 20.418], [6.372, 0.356, 21.961], [4.613, 4.187, 22.615], [6.588, 8.297, 20.844], [3.5, 6.632, 24.14], [2.903, 4.187, 21.597], [5.613, 7.942, 13.469], [0.236, 4.172, 18.606], [8.535, 9.358, 23.04], [9.879, 0.892, 22.483], [1.623, 8.488, 14.291], [8.891, 2.487, 24.718], [9.685, 7.806, 15.108], [1.827, 5.726, 22.106], [4.447, 1.378, 23.165], [1.538, 2.328, 16.098], [2.201, 8.089, 17.565], [8.169, 1.016, 23.599], [8.904, 3.93, 17.638], [10.193, 9.366, 21.774], [8.293, 4.143, 23.813], [10.142, 1.828, 16.773], [3.586, 10.444, 20.594], [9.538, 2.422, 19.628], [2.45, 7.759, 22.896], [1.445, 9.69, 22.644], [6.385, 8.198, 17.411], [9.213, 3.45, 15.628], [7.088, 0.062, 13.524], [9.535, 9.953, 19.77], [7.969, 2.071, 15.011], [5.625, 4.695, 14.786], [5.818, 9.693, 12.63], [2.846, 3.523, 14.936], [0.85, 4.305, 16.688], [6.244, 5.542, 19.135], [8.224, 6.336, 13.694], [5.723, 1.184, 16.989], [1.969, 0.443, 15.364], [3.887, 7.774, 13.853], [4.411, 3.047, 12.701], [4.579, 3.251, 14.481], [6.045, 6.529, 16.541], [1.5, 8.63, 10.245], [9.4, 10.398, 14.656], [3.649, 7.442, 15.629], [5.183, 1.812, 15.347], [2.816, 1.382, 19.279], [2.054, 10.18, 13.366], [5.092, 9.936, 16.838], [1.408, 4.578, 13.403]]}, "structure_after_r2SCAN": {"cell_angstrom": [10.5, 10.5, 30.0], "elements": "Si O O Si Si Si Si O O Si Si O Si O O O O O O Si O O Si O O O O Si O Si O Si O O O O O O Si O O O Si O Si O Si Si O Si O Si Si O O Si O O O O O O O Si O Si O O O O O O O O O O Hf O O O O O O Hf Hf O Hf Hf Hf Hf O Hf O O Hf Hf Hf O O O O O O Hf Hf O O O O O O O Hf O O Hf O O O O O Hf O Hf O O O O O O O Hf O Hf O Hf Hf O O O Hf O Hf Hf O O O O Ti O O O Y Ti O Ti O Ti O O O O O Ti Ti O Y", "tags": "11100111110010101000110110011010100010101011100001110010100110110111010111121121121111111211121121112122112111212211122121112212122112112111221111111111111111111111111", "positions_angstrom": [[9.022, 3.358, 12.078], [4.366, 4.806, 10.553], [3.7, 7.239, 10.368], [3.596, 3.694, 6.622], [5.059, 10.08, 8.442], [0.51, 7.434, 14.339], [3.429, 5.918, 11.226], [2.516, 1.349, 12.656], [7.517, 9.139, 15.935], [8.397, 1.045, 13.926], [6.963, 6.134, 8.209], [6.933, 4.547, 8.5], [0.107, 9.35, 10.796], [4.485, 0.013, 5.232], [9.838, 9.615, 17.22], [4.47, 0.942, 7.746], [8.087, 3.577, 10.777], [0.477, 1.61, 7.889], [4.698, 9.013, 7.294], [1.615, 8.083, 7.081], [3.423, 6.181, 12.836], [10.246, 5.744, 9.39], [4.222, 6.594, 6.575], [8.998, 1.812, 12.598], [8.769, 4.318, 13.343], [10.227, 4.294, 7.231], [6.672, 10.283, 8.608], [3.098, 8.726, 10.566], [0.014, 3.851, 11.479], [5.058, 1.201, 6.228], [4.73, 8.17, 18.734], [3.952, 9.093, 5.83], [10.186, 0.037, 9.753], [4.401, 7.62, 5.294], [2.312, 8.982, 5.872], [0.42, 6.954, 7.008], [4.96, 0.634, 11.852], [8.428, 6.353, 7.507], [4.364, 3.422, 9.697], [5.656, 6.439, 7.317], [1.317, 6.219, 15.061], [4.059, 3.789, 8.17], [3.87, 1.8, 11.887], [3.393, 2.35, 10.428], [7.252, 3.262, 9.437], [4.502, 2.638, 5.778], [7.608, 0.792, 7.71], [0.862, 3.185, 7.706], [8.03, 2.126, 8.581], [7.748, 7.812, 10.744], [10.432, 6.607, 13.088], [0.674, 4.71, 10.227], [9.959, 5.845, 7.747], [2.048, 3.235, 6.606], [9.316, 8.345, 10.713], [10.395, 0.1, 8.143], [7.051, 7.252, 9.376], [1.39, 3.783, 9.133], [3.802, 5.15, 5.974], [4.081, 9.69, 9.689], [0.34, 3.148, 14.549], [8.996, 0.065, 7.28], [3.832, 9.754, 14.289], [6.445, 5.172, 16.141], [0.916, 9.347, 7.882], [9.088, 9.355, 15.785], [5.805, 2.705, 9.843], [3.209, 9.048, 12.158], [6.688, 1.162, 6.394], [1.858, 5.394, 11.107], [2.917, 7.122, 7.49], [6.822, 9.078, 11.224], [1.423, 1.234, 20.501], [9.298, 5.312, 19.997], [1.086, 8.567, 20.181], [6.719, 0.47, 24.782], [9.26, 0.969, 18.365], [3.549, 5.041, 17.492], [8.649, 6.246, 23.142], [2.756, 10.542, 18.128], [7.638, 6.601, 11.762], [9.913, 4.206, 22.401], [0.569, 6.383, 18.322], [2.926, 8.942, 19.521], [3.124, 9.559, 16.293], [8.026, 7.86, 18.342], [9.877, 8.13, 18.963], [7.741, 4.386, 19.204], [0.163, 2.594, 21.445], [5.247, 6.046, 23.652], [9.246, 7.747, 20.928], [5.637, 2.401, 21.803], [3.908, 5.376, 20.165], [3.56, 9.638, 23.61], [5.311, 7.029, 20.379], [10.281, 6.107, 21.828], [7.586, 7.824, 22.436], [6.403, 3.172, 20.017], [7.99, 5.233, 15.6], [4.544, 2.067, 18.096], [6.631, 5.048, 24.626], [0.547, 9.908, 12.261], [0.351, 7.747, 22.906], [5.479, 10.089, 23.592], [4.725, 4.119, 18.828], [6.277, 4.018, 17.282], [7.393, 2.913, 22.692], [6.265, 6.173, 21.956], [7.386, 1.042, 17.829], [3.596, 7.885, 21.23], [1.971, 2.709, 22.527], [1.217, 4.07, 20.345], [2.723, 0.781, 22.354], [6.045, 8.117, 23.762], [1.849, 2.609, 18.158], [2.157, 6.254, 16.924], [3.862, 2.759, 20.432], [6.364, 0.502, 21.974], [4.605, 4.333, 22.628], [6.583, 8.439, 20.853], [3.493, 6.778, 24.154], [2.897, 4.336, 21.616], [5.654, 8.045, 13.48], [0.241, 4.316, 18.628], [8.528, 9.504, 23.053], [9.872, 1.038, 22.497], [1.591, 8.604, 14.349], [8.884, 2.633, 24.731], [9.646, 7.918, 15.122], [1.82, 5.872, 22.119], [4.44, 1.524, 23.178], [1.55, 2.452, 16.115], [2.222, 8.203, 17.587], [8.161, 1.162, 23.612], [8.921, 4.061, 17.647], [10.189, 9.516, 21.8], [8.285, 4.289, 23.827], [10.156, 1.947, 16.791], [3.574, 10.576, 20.601], [9.534, 2.564, 19.644], [2.443, 7.905, 22.91], [1.438, 9.836, 22.658], [6.382, 8.33, 17.428], [9.201, 3.547, 15.655], [7.125, 0.156, 13.495], [9.549, 10.085, 19.786], [7.966, 2.162, 15.016], [5.595, 4.82, 14.793], [5.886, 9.747, 12.601], [2.84, 3.622, 14.897], [0.884, 4.424, 16.715], [6.247, 5.686, 19.136], [8.2, 6.427, 13.702], [5.728, 1.286, 17.011], [1.989, 0.563, 15.354], [3.914, 7.871, 13.866], [4.49, 3.072, 12.691], [4.585, 3.35, 14.477], [6.072, 6.677, 16.512], [1.51, 8.664, 10.24], [9.428, 10.504, 14.665], [3.642, 7.54, 15.625], [5.164, 1.928, 15.372], [2.83, 1.505, 19.298], [2.051, 10.254, 13.394], [5.084, 10.055, 16.836], [1.398, 4.7, 13.422]]}, "run_times": ["melt and quench of 2 cells with the learned potential PET-MAD, 64 runs (167 atoms): 3,027 to 7,310 s each on 4 vCPUs (AMD EPYC, Intel Xeon).", "r²SCAN relaxation, 128 runs (167 atoms): 113 to 884 s each on 16 vCPUs (AMD EPYC, Intel Xeon).", "HSE06 single point, 4 runs (167 atoms): 478 to 940 s each on 16 vCPUs (AMD EPYC, Intel Xeon)."]}